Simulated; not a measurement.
{"formula": "Cs2ZnVS4", "space_group": "Fddd", "property": "band gap", "method": {"name": "HSE06, without phonons or spin–orbit coupling", "program": "dft", "known_error": "In our tests on 44 magnetic insulators of 3d metals, HSE06 missed the measured gap, mostly an edge of absorption, by 0.7 eV on average, and was usually too wide."}, "notes": ["Whether the gap is direct is judged in the zone of the magnetic cell, which is twice as large as the crystal's primitive cell and folds its bands.", "HSE06 can open a false gap in a magnetic chalcogenide, pnictide or intermetallic compound of V, Cr, Fe, Co or Ni that is really a metal, or make a real gap far too wide: in one of our tests three times the measured one.", "The remaining notes are on the crystal's structure and ground state.", "r²SCAN+rVV10 can choose the wrong magnetic order, or give one to a crystal that really has none."], "values": {"band_gap_eV": 2.16, "gap_type": "indirect", "least_direct_gap_eV": 2.2}, "structure": {"origin_choice": 2, "cell": {"a": 5.713, "b": 13.636, "c": 24.334}, "sites": [["Cs", "16g", 0.125, 0.125, 0.3006], ["Zn", "8a", 0.125, 0.125, 0.125], ["V", "8b", 0.125, 0.125, 0.625], ["S", "32h", 0.1093, 0.2824, 0.8241]], "relaxed_in": "r²SCAN+rVV10", "starting_structure": "a calculated one from the Alexandria database"}, "ground_state": {"method": "r²SCAN+rVV10", "program": "dft", "energy_above_hull_meV_per_atom": 48, "band_gap_eV": 0.52, "magnetic_order": "antiferromagnetic"}, "run_times": {"this_property": ["HSE06 single point with band energies (32 atoms, 6 k-points, bands at 7 k-points, spin-polarised): 99 s on 32 vCPUs (Intel Xeon)."]}}